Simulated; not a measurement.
{"formula": "RbCu2SbBr6", "space_group": "R-3", "property": "effective masses", "method": {"name": "r²SCAN+rVV10 without spin–orbit coupling or phonons, as the bare bands' conductivity masses, averaged over each edge's carriers at 300 K", "program": "The DFT code and BoltzTraP2 26.3.1", "known_error": "We have no test on bands as narrow as its holes', whose masses depend strongly on the functional, and whose real carriers often hop as small polarons, while in our tests the electrons' masses of 12 semiconductors were 8% off HSE06's."}, "notes": ["A carrier's mass is the harmonic mean over directions.", "The distance to the next band is the least at one k-point, among the states within 0.1 eV of the edge.", "Spin–orbit coupling on its heavy atoms can change the masses markedly.", "Values are capped at 50 mₑ. A heavier mass is only rough, and the interpolation's noise can make it far too light.", "Coordinates of k are in the reciprocal axes of the conventional cell.", "The remaining notes are on the crystal's structure and ground state.", "r²SCAN binds monovalent Cu in halides too weakly against divalent Cu and the metal, by 0.3 to 0.5 eV for each Cu atom in our tests against measurement. So it makes the real CuCl, CuBr and CuI unstable, and halides with less Cu too stable.", "r²SCAN+rVV10 puts Cu's and Ag's filled d levels too high, so such a compound's gap is typically 1 to 2 eV too narrow, and can close.", "With spin–orbit coupling a gap in r²SCAN+rVV10 is usually too narrow, so it needn't be nearer the real one than the gap without."], "caution": "Some of these results are doubtful; see the notes after them.", "structure": {"cell": {"a": 7.096, "c": 23.496}, "sites": [["Rb", "3a", 0, 0, 0], ["Cu", "6c", 0, 0, 0.2258], ["Sb", "3b", 0, 0, 0.5], ["Br", "18f", 0.0013, 0.3452, 0.0982]], "relaxed_in": "r²SCAN+rVV10", "starting_structure": "a calculated one from the Alexandria database"}, "values": {"electron_mass_mₑ": 0.75, "electron_masses_by_direction_mₑ": {"in the ab plane": 0.53, "along c": 4.8}, "electron_density_of_states_mass_mₑ": 0.97, "effective_density_of_conduction_states_at_300_K_per_cm3": 2.4e+19, "conduction_bottom_at": "zone-boundary point k = (0, 0, 1.5)", "distance_to_the_next_conduction_band_eV": 0.39, "hole_mass_mₑ": 18, "hole_masses_by_direction_mₑ": {"in the ab plane": 12, "along c": "over 50"}, "hole_density_of_states_mass_mₑ": 19, "effective_density_of_valence_states_at_300_K_per_cm3": 2.1e+21, "valence_top_at": "near k = (0.64, −0.28, 0.31)", "distance_to_the_next_valence_band_eV": 0.0}, "ground_state": {"method": "r²SCAN+rVV10", "program": "dft", "energy_above_hull_meV_per_atom": 89, "magnetic_order": "none"}, "notes_on_the_results": {"notes": ["Holes, whose edge lies at a point near k = (0.64, −0.28, 0.31): 12.3 mₑ in the ab plane and 120 along c, with a harmonic mean of 17.5. Their density-of-states mass, with all bands and valleys, is 19.3 mₑ. At the edge's own wavevector, the next band lies 0.25 eV lower. Among the states within 0.1 eV of the edge, that vertical distance falls to zero.", "HSE06 puts the valence top at zone-boundary point k = (0.5, 0, 0.5), so the holes' masses may differ from these."]}, "run_times": {"this_property": ["r²SCAN+rVV10 single point with band energies, 2 runs (10 atoms, 32 k-points): 10 s (bands at 1 k-point) and 27 s (bands at 35 k-points) on 4 vCPUs (Intel Xeon).", "r²SCAN+rVV10 single point with band energies, 4 runs (10 atoms, 32 k-points): from 12 s (bands at 262 k-points) to 20 s (bands at 270 k-points) on 16 vCPUs (Intel Xeon), summing to 62 s.", "BoltzTraP2, band interpolation and Boltzmann transport (10 atoms, 6 bands, 527 irreducible k-points): 5 s on 4 vCPUs (AMD EPYC).", "Together these used 19 vCPU-minutes."]}}